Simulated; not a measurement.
{"formula": "MgZr3", "space_group": "P4/mmm", "property": "optical response and colour of a metal", "method": {"name": "r²SCAN", "program": "dft", "known_error": "In our tests on 21 metals, its reflectance near 633 nm missed the measured one by 4 percentage points in the median, but by 19 to 28 in copper, TiN and AuAl₂, and in an earlier test by 38 in VN."}, "notes": ["The spectrum is that of independent particles, without local fields or spin–orbit coupling. The free electrons' damping isn't calculated, but taken as 0.1 eV. The transitions between bands are smeared by 0.1 eV, and their lifetimes, which would smooth peaks and dips, are left out.", "A reflectance is a flat surface's at normal incidence, and the colour is that of its mirror reflection in daylight. They and ε are means over polarisations. The film is free-standing and has that mean ε, and the sunlight is AM1.5G. The sphere is far smaller than the wavelength, and a value for a range is a mean over photon energy.", "The lowest plasmon is taken as the first energy at which ε₁ rises through zero with an ε₂ under 2, or under 5 if that zero is sharp. The strongest peak of energy loss can lie far higher. Over 8 eV ε₁ often grazes zero, so the plasmon can be many eV wide, and another zero could have counted. Its energy hasn't been tested against measurement."], "structure": {"cell": {"a": 3.163, "c": 9.267}, "sites": [["Mg", "1a", 0, 0, 0], ["Zr", "1b", 0, 0, 0.5], ["Zr", "2h", 0.5, 0.5, 0.2573]], "relaxed_in": "r²SCAN", "starting_structure": "a calculated one from the Alexandria database"}, "values": {"unscreened_plasma_energy_of_free_electrons_eV": 4.12, "least_unscreened_plasma_energy_over_polarisations_eV": 3.42, "polarisation_of_plasmon_and_onset": "across c", "lowest_plasmon_eV": 15.37, "interband_onset_eV": null, "reflectance_percent": {"450 nm": 58, "550 nm": 57, "633 nm": 61, "650 nm": 61}, "permittivity_at_633_nm": {"ε1": -6.3, "ε2": 22}, "interband_ε2": {"0.5 eV": 58, "0.75 eV": 47, "1 eV": 48, "1.25 eV": 39, "1.5 eV": 33, "2 eV": 21, "3 eV": 14, "5 eV": 6.3}, "plasmonic_quality_−ε1/ε2_at_633_nm": 0.29, "colour_CIELAB": {"L*": 81, "a*": 2, "b*": 0, "C*": 2}, "sunlight_absorbed_by_an_opaque_piece_percent": 37, "daylight_through_a_10_nm_film_percent": 22, "width_of_hyperbolic_range_eV": 0.0, "absorption_of_a_small_sphere_in_water_um2_per_um3": {"400 to 700 nm": 15, "700 to 1350 nm": 4.1}, "mean_interband_ε2_from_800_to_2500_nm": 44}, "ground_state": {"method": "r²SCAN", "program": "dft", "energy_above_hull_meV_per_atom": 35, "magnetic_order": "none"}, "notes_on_the_results": {"notes": ["The free electrons' plasma energy is 4.12 eV (4.4 across c and 3.4 along c). The plasmon is given for light polarised across c, where the crystal conducts best. With the transitions between bands, the lowest plasmon lies at 15.37 eV, where that polarisation's ε₁ rises through zero and ε₂, with the free electrons' part, is 0.43.", "Up to 8 eV, the mean ε₂ of the transitions between bands has a local peak of 3.9 at 7.7 eV. For light polarised across c, the ε₂ of the transitions between bands is already over 1 at 0.3 eV, the lowest energy that is looked at, so no onset is given. A clear window, in which it stays under 1 just above the plasmon, is looked for only where the plasmon lies under 5 eV.", "The absorption of a small sphere of it in water has no strong, clear peak between 0.5 and 5 eV, but rises to 82 μm² per μm³ by 5 eV. The sphere's plasmon needs ε₁ near −3.5 and a small ε₂.", "From 0.42 eV to 0.99 eV, ε₁ is negative for one polarisation and positive for another. But to count as hyperbolic it has to be larger in size than ε₂ in both, and no such range is 0.05 eV wide. Within that stretch it comes nearest at 0.65 eV, where ε is −24 + 56i across c and 23 + 53i along c."]}, "run_times": {"this_property": ["r²SCAN single point with independent-particle optics (4 atoms, 600 k-points, 300-point k-mesh for the optics, 66 bands, k·p interpolation between the k-points): 16 s on 4 vCPUs (AMD EPYC)."]}}